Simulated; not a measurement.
{"formula": "Rb3FeS3", "space_group": "Cmce", "property": "phonon spectrum", "method": {"name": "harmonic phonons by finite displacements in r²SCAN+rVV10", "program": "Our DFT code for the forces and phonopy 4.13 for the interpolation, with our own scripts for the force constants and sums", "known_error": "In our tests of r²SCAN, 11 of 136 crystals with a measured structure had an imaginary mode, and in 7 crystals whose lowest mode was at 20i to 73i cm⁻¹, VASP's lay within 9 cm⁻¹ of it."}, "notes": ["The LO–TO splitting is from Born charges and ε∞ found by perturbation theory in our DFT code with PBEsol+U, on the crystal as relaxed in PBEsol+U, with a U of 3.5 eV on Fe, so the longitudinal modes and the highest frequency are less sure than the rest.", "The optical frequencies at Γ are without the shift of the longitudinal modes.", "The zone's boundary is listed only where a wave doubles the cell.", "A negative frequency is an imaginary one.", "Wavevectors q are in the reciprocal axes of the conventional cell.", "The remaining notes are on the crystal's structure and ground state.", "Without a U, the gap in r²SCAN+rVV10 of a compound with moments on an open d shell can be several times too narrow.", "r²SCAN+rVV10 can choose the wrong magnetic order, or give one to a crystal that really has none."], "caution": "Some of these results are doubtful; see the notes after them.", "values": {"has_imaginary_modes": null, "highest_frequency_cm-1": 379, "optical_frequencies_at_gamma_cm-1": [-4, 15, 29, 31, 41, 46, 46, 48, 56, 56, 59, 62, 64, 65, 66, 67, 68, 69, 69, 76, 76, 76, 77, 81, 82, 82, 82, 84, 86, 88, 90, 91, 96, 97, 103, 104, 104, 107, 110, 111, 113, 113, 114, 117, 118, 126, 128, 140, 143, 149, 150, 156, 158, 159, 159, 170, 171, 173, 176, 182, 182, 192, 193, 195, 197, 279, 279, 293, 293, 329, 335, 340, 340, 341, 343, 343, 346, 347, 361, 367, 373], "highest_longitudinal_frequency_at_gamma_cm-1": 379, "frequencies_at_zone_boundary_cm-1": {"q = (0, 0, 1/2)": [10, 10, 22, 22, 32, 32, 43, 43, 46, 46, 50, 50, 56, 56, 58, 58, 58, 58, 69, 69, 72, 72, 74, 74, 74, 74, 78, 78, 83, 83, 84, 84, 86, 86, 94, 94, 102, 102, 106, 106, 111, 111, 111, 111, 118, 118, 126, 126, 129, 129, 141, 141, 150, 150, 157, 157, 159, 159, 171, 171, 175, 175, 182, 182, 193, 193, 196, 196, 279, 279, 293, 293, 332, 332, 341, 341, 342, 342, 346, 346, 364, 364, 374, 374], "q = (1, 0, 0)": [15, 19, 22, 22, 32, 42, 48, 48, 53, 54, 54, 56, 59, 59, 60, 62, 63, 64, 65, 66, 70, 70, 71, 71, 72, 77, 78, 79, 81, 81, 81, 84, 86, 89, 92, 93, 100, 101, 101, 103, 103, 108, 108, 110, 113, 114, 116, 117, 126, 130, 144, 146, 150, 152, 155, 155, 159, 167, 173, 173, 173, 174, 186, 189, 191, 192, 195, 197, 278, 278, 294, 294, 332, 338, 340, 340, 342, 343, 350, 354, 363, 363, 365, 369], "q = (1, 0, 1/2)": [32, 32, 34, 34, 42, 42, 44, 44, 50, 50, 53, 53, 57, 57, 58, 58, 63, 63, 64, 64, 68, 68, 72, 72, 75, 75, 77, 77, 80, 80, 82, 82, 86, 86, 91, 91, 98, 98, 105, 105, 107, 107, 108, 108, 118, 118, 119, 119, 127, 127, 145, 145, 151, 151, 155, 155, 163, 163, 172, 172, 174, 174, 188, 188, 190, 190, 197, 197, 278, 278, 294, 294, 336, 336, 340, 340, 343, 343, 351, 351, 365, 365, 366, 366], "q = (1/2, 1/2, 0)": [33, 33, 36, 36, 41, 41, 47, 47, 50, 50, 57, 57, 59, 59, 62, 62, 68, 68, 69, 69, 71, 71, 74, 74, 77, 77, 77, 77, 80, 80, 81, 81, 86, 86, 92, 92, 99, 99, 103, 103, 105, 105, 116, 116, 117, 117, 119, 119, 127, 127, 142, 142, 156, 156, 158, 158, 161, 161, 170, 170, 177, 177, 186, 186, 193, 193, 196, 196, 280, 280, 292, 292, 334, 334, 341, 341, 345, 345, 350, 350, 359, 359, 361, 361], "q = (1/2, 1/2, 1/2)": [36, 36, 37, 37, 46, 46, 47, 47, 50, 50, 52, 52, 58, 58, 61, 61, 64, 64, 68, 68, 72, 72, 73, 73, 75, 75, 77, 77, 81, 81, 82, 82, 86, 86, 94, 94, 101, 101, 104, 104, 109, 109, 110, 110, 117, 117, 118, 118, 126, 126, 142, 142, 158, 158, 158, 158, 161, 161, 169, 169, 177, 177, 186, 186, 194, 194, 196, 196, 280, 280, 292, 292, 334, 334, 341, 341, 347, 347, 349, 349, 360, 360, 360, 360]}, "dispersion_cm-1": {"(ζ, 0, 0)": {"ζ = 0": [-4, 0, 0, 0, 15, 29, 31, 41, 46, 46, 47, 55, 56, 59, 62, 64, 65, 66, 67, 69, 69, 69, 76, 76, 76, 77, 81, 82, 82, 82, 84, 86, 88, 90, 91, 96, 97, 104, 104, 107, 110, 111, 113, 113, 114, 117, 118, 118, 126, 128, 140, 143, 149, 150, 156, 158, 159, 159, 170, 171, 173, 176, 183, 191, 192, 193, 195, 197, 279, 279, 293, 294, 329, 340, 340, 341, 343, 343, 346, 347, 361, 365, 367, 373], "ζ = 1/6*": [-5, 4, 6, 10, 19, 29, 32, 41, 46, 47, 47, 55, 56, 59, 62, 63, 65, 66, 67, 69, 69, 70, 76, 76, 76, 76, 81, 81, 82, 83, 84, 86, 88, 90, 91, 96, 97, 104, 104, 107, 109, 111, 112, 113, 114, 117, 117, 118, 126, 128, 140, 143, 149, 150, 157, 159, 159, 159, 170, 171, 173, 175, 183, 190, 192, 193, 195, 197, 279, 279, 293, 294, 329, 340, 340, 341, 343, 343, 347, 347, 361, 364, 367, 372], "ζ = 1/2*": [8, 11, 13, 27, 28, 35, 37, 45, 47, 47, 51, 55, 55, 59, 60, 60, 65, 66, 68, 70, 71, 72, 73, 73, 75, 76, 77, 79, 82, 83, 84, 84, 88, 90, 91, 95, 98, 103, 103, 104, 108, 109, 110, 112, 112, 114, 116, 118, 126, 129, 142, 144, 149, 151, 158, 158, 158, 163, 172, 173, 173, 174, 186, 188, 193, 193, 194, 197, 278, 279, 293, 294, 330, 339, 340, 341, 343, 343, 349, 350, 362, 364, 368, 370], "ζ = 1": [15, 19, 22, 22, 32, 42, 48, 48, 53, 54, 54, 56, 59, 59, 60, 62, 63, 64, 65, 66, 70, 70, 71, 71, 72, 77, 78, 79, 81, 81, 81, 84, 86, 89, 92, 93, 100, 101, 101, 103, 103, 108, 108, 110, 113, 114, 116, 117, 126, 130, 144, 146, 150, 152, 155, 155, 159, 167, 173, 173, 173, 174, 186, 189, 191, 192, 195, 197, 278, 278, 294, 294, 332, 338, 340, 340, 342, 343, 350, 354, 363, 363, 365, 369]}, "(0, ζ, 0)": {"ζ = 0": [-4, 0, 0, 0, 15, 29, 31, 41, 46, 46, 47, 55, 56, 59, 62, 65, 66, 67, 67, 68, 69, 69, 76, 76, 76, 77, 81, 82, 82, 82, 84, 86, 88, 90, 91, 96, 97, 103, 104, 106, 107, 110, 111, 113, 113, 117, 118, 126, 128, 129, 143, 145, 150, 156, 158, 158, 159, 159, 170, 171, 173, 176, 182, 183, 192, 193, 195, 198, 279, 279, 293, 293, 329, 335, 340, 340, 341, 343, 346, 347, 355, 361, 367, 379], "ζ = 1/2*": [27, 34, 37, 39, 43, 44, 45, 48, 48, 53, 55, 58, 58, 59, 62, 64, 65, 65, 68, 70, 71, 73, 74, 75, 75, 76, 76, 78, 79, 79, 81, 82, 84, 88, 91, 92, 97, 101, 102, 103, 105, 107, 115, 116, 117, 117, 117, 123, 127, 127, 142, 143, 154, 158, 158, 158, 162, 162, 170, 170, 175, 176, 185, 187, 192, 194, 196, 196, 280, 280, 291, 292, 332, 337, 341, 341, 344, 346, 348, 354, 355, 358, 361, 363], "ζ = 1": [15, 19, 22, 22, 32, 42, 48, 48, 53, 54, 54, 56, 59, 59, 60, 62, 63, 64, 65, 66, 70, 70, 71, 71, 72, 77, 78, 79, 81, 81, 81, 84, 86, 89, 92, 93, 100, 101, 101, 103, 103, 108, 108, 110, 113, 114, 116, 117, 126, 130, 144, 146, 150, 152, 155, 155, 159, 167, 173, 173, 173, 174, 186, 189, 191, 192, 195, 197, 278, 278, 294, 294, 332, 338, 340, 340, 342, 343, 350, 354, 363, 363, 365, 369]}, "(0, 0, ζ)": {"ζ = 0": [-4, 0, 0, 0, 15, 29, 32, 41, 46, 46, 48, 55, 56, 59, 62, 64, 65, 66, 68, 68, 69, 69, 76, 76, 76, 77, 81, 82, 82, 82, 84, 86, 88, 90, 91, 96, 97, 103, 104, 104, 107, 110, 113, 113, 114, 117, 118, 126, 128, 137, 140, 143, 149, 150, 156, 158, 159, 159, 170, 171, 173, 176, 182, 183, 192, 194, 195, 197, 279, 279, 293, 293, 329, 335, 340, 341, 341, 343, 343, 346, 361, 367, 372, 373], "ζ = 1/4*": [5, 12, 14, 18, 25, 29, 32, 43, 45, 46, 49, 54, 57, 57, 59, 59, 63, 68, 68, 69, 69, 71, 75, 76, 76, 77, 79, 79, 82, 82, 84, 85, 85, 88, 92, 96, 99, 103, 105, 107, 109, 110, 112, 113, 117, 118, 119, 126, 127, 135, 140, 142, 149, 150, 157, 158, 159, 159, 170, 171, 174, 176, 182, 182, 192, 194, 195, 197, 279, 279, 293, 293, 330, 334, 340, 341, 342, 342, 344, 346, 362, 366, 373, 373], "ζ = 1/2": [10, 10, 22, 22, 32, 32, 43, 43, 46, 46, 50, 50, 56, 56, 58, 58, 58, 58, 69, 69, 72, 72, 74, 74, 74, 74, 78, 78, 83, 83, 84, 84, 86, 86, 94, 94, 102, 102, 106, 106, 111, 111, 111, 111, 118, 118, 126, 126, 129, 129, 141, 141, 150, 150, 157, 157, 159, 159, 171, 171, 175, 175, 182, 182, 193, 193, 196, 196, 279, 279, 293, 293, 332, 332, 341, 341, 342, 342, 346, 346, 364, 364, 374, 374]}}, "density_of_states": {"bin_width_cm-1": 20, "percent_of_modes": [1, 5, 11, 17, 10, 12, 3, 8, 7, 7, 0, 0, 0, 2, 2, 0, 2, 9, 3], "percent_imaginary": "<0.1"}, "mean_frequency_cm-1": null, "zero_point_energy_meV_per_atom": null, "vibrational_entropy_J_per_K_mol_atoms": null, "isochoric_heat_capacity_J_per_K_mol_atoms": null}, "structure": {"cell": {"a": 18.753, "b": 6.902, "c": 12.905}, "sites": [["Rb", "8f", 0, 0.1318, 0.1835], ["Rb", "16g", 0.1774, 0.1479, 0.8745], ["Fe", "8d", 0.4215, 0, 0], ["S", "8f", 0, 0.2199, 0.4326], ["S", "16g", 0.1465, 0.142, 0.6217]], "relaxed_in": "r²SCAN+rVV10", "starting_structure": "a calculated one from the Materials Project"}, "ground_state": {"method": "r²SCAN+rVV10", "program": "our DFT code", "energy_above_hull_meV_per_atom": 0, "magnetic_order": "antiferromagnetic"}, "notes_on_the_results": {"notes": ["The force constants are from frozen waves at 6 distinct wavevectors, on a superlattice that is at least 13 Å across. One more wave was calculated, where the interpolation was imaginary.", "It isn't settled whether any mode is imaginary. The lowest calculated mode is 4i cm⁻¹ at Γ. That mode's stiffness is within the calculation's noise of zero. It has 67% of its kinetic energy on Rb and 29% on S. S moves furthest.", "The sums over the modes don't count as values, since they need every mode to be real, which is in doubt. With every imaginary mode taken as a real one of the same size, the sums over the zone give a mean frequency of 146 cm⁻¹, a zero-point energy of 27.1 meV per atom, and at 298 K an entropy of 40.4 and a heat capacity of 23.6 J/(K·mol of atoms). The lowest gap in the spectrum runs from 198 to 278 cm⁻¹.", "The forces are those of its calculated antiferromagnetic order at 0 K.", "The dispersion's lines are in the reciprocal axes of the conventional cell, and run from Γ up to the wave that doubles the primitive cell. A point with * is interpolated, which is least sure for the lowest branches, and can make a real mode imaginary. At ζ = 0 the longitudinal modes have their shift for that direction. A mode with * that lies below the lowest calculated one may be the interpolation's own error. Here the interpolation may well make the lowest modes too soft."]}, "run_times": {"this_property": ["Our DFT code, r²SCAN+rVV10 single point, 104 runs (spin-polarised): from 69 s (56 atoms, 24 k-points) to 7.2 min (112 atoms, 12 k-points) on 16 vCPUs, summing to 6.9 h.", "Our DFT code, r²SCAN+rVV10 single point, 11 runs (224 atoms, 15 k-points, spin-polarised): 14 to 19 min each on 32 vCPUs, summing to 3.0 h.", "Our DFT code, PBEsol+U single point, 2 runs (56 atoms, spin-polarised): 19 s (6 k-points) and 38 s (30 k-points) on 16 vCPUs (AMD EPYC).", "Our DFT code, PBEsol+U relaxation (56 atoms, 6 k-points, spin-polarised, 5 steps): 34 s on 16 vCPUs (Intel Xeon).", "Our DFT code, PBEsol+U single point with band energies, 2 runs (56 atoms, 30 k-points, spin-polarised): 61 s (bands at 15 k-points) and 62 s (bands at 27 k-points) on 16 vCPUs (AMD EPYC).", "Our DFT code, PBEsol+U DFPT permittivity and Born charges with their ground state (56 atoms, 12 k-points, further k-points of its own for the field's response, spin-polarised): 2.9 min on 16 vCPUs (AMD EPYC).", "phonopy, phonon spectrum and thermal properties from given force constants (28 atoms): 5 s on 4 vCPUs (AMD EPYC).", "phonopy, phonon density of states from given force constants (28 atoms): 2 s on 4 vCPUs (Intel Xeon).", "phonopy, phonon dispersion from given force constants (28 atoms): 2 s on 4 vCPUs (Intel Xeon).", "Together these used 208 vCPU-hours."]}}